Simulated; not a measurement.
{"formula": "KCeNpS4", "space_group": "Imma", "property": "band gap", "method": {"name": "HSE06, without phonons or spin–orbit coupling", "program": "dft", "known_error": "We have no test on such magnets, and in our tests on four magnetic dioxides of actinides HSE06 missed the measured gap by 0.3 eV on average."}, "notes": ["The least direct gap is taken within one spin.", "HSE06 with spin–orbit coupling isn't set up here for magnets.", "Spin–orbit coupling, which is left out, splits a partly filled f shell, and may change this gap markedly.", "Coordinates of k are in the reciprocal axes of the conventional cell.", "The remaining notes are on the crystal's structure and ground state.", "r²SCAN leaves the 4f electron of trivalent Ce at the Fermi level, which can make an insulator a metal. A partly filled 4f shell has several states in r²SCAN, and a calculation can end in one that is up to 0.1 eV per atom above the lowest.", "A partly filled 5f shell has several states in r²SCAN, and a calculation can end in one that is up to 0.1 eV per atom above the lowest, with another gap and another ranking of the magnetic orders.", "The ground state's moments on neptunium are the spins alone, without the orbital moments that spin–orbit coupling brings. The real moments on neptunium, and their order, may be quite different, or they may vanish.", "r²SCAN puts the filled 5f levels of neptunium too high and the empty ones too low, which can close a gap, and then makes its magnetic order unreliable.", "r²SCAN+rVV10 can give a metal moments that are too large, or that the real one lacks, and can choose the wrong order."], "caution": "The crystal's structure or ground state is in some doubt; see the notes after the results.", "values": {"band_gap_eV": 2.09, "gap_type": "indirect, but nearly direct", "valence_top_at": "Γ", "conduction_bottom_at": "zone-boundary point k = (0, 0, 1)", "least_direct_gap_eV": 2.11, "least_direct_gap_at": "zone-boundary point k = (0, 0, 1)", "band_gap_with_spin_orbit_eV": null}, "structure": {"cell": {"a": 8.317, "b": 8.593, "c": 11.953}, "sites": [["K", "4e", 0, 0.25, 0.6284], ["Ce", "4a", 0, 0, 0], ["Np", "4c", 0.25, 0.25, 0.25], ["S", "8h", 0, 0.0436, 0.2376], ["S", "8i", 0.2198, 0.25, 0.0246]], "relaxed_in": "r²SCAN+rVV10", "starting_structure": "a calculated one from the Alexandria database"}, "ground_state": {"method": "r²SCAN+rVV10", "program": "dft", "energy_above_hull_meV_per_atom": 107, "band_gap_eV": 0.0, "band_gap_with_spin_orbit_eV": 0.0, "magnetic_order": "ferromagnetic", "kind_of_order_is_decided_in_this_method": false}, "notes_on_the_results": {"notes": ["Both edges belong to the majority spin.", "The structure was relaxed as a metal's, since r²SCAN+rVV10 leaves it no gap.", "The remaining notes are on the crystal's structure and ground state.", "The magnetic order is undecided, since the lowest states are too close to rank with confidence."]}, "run_times": {"this_property": ["HSE06 single point with band energies (14 atoms, 48 k-points, bands at 3 k-points, spin-polarised): 19 min on 16 vCPUs (Intel Xeon).", "HSE06 single point with band energies (14 atoms, 48 k-points, bands at 3 k-points, spin-polarised): 5.1 min on 32 vCPUs (Intel Xeon).", "PBEsol+U single point, 2 runs (14 atoms, 2×2×2 k-mesh, spin-polarised): 29 s to 5.9 min each on 4 vCPUs (Intel Xeon).", "PBEsol+U search for the lowest filling of the orbitals (14 atoms, 2×2×2 k-mesh, spin-polarised, light settings): 4.0 min on 4 vCPUs (Intel Xeon).", "Together these used 8.4 vCPU-hours."]}}